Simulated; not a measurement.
{"formula": "Zr2MnNi9", "space_group": "P4/mmm", "property": "magnetic moments under pressure", "method": {"name": "r²SCAN, from cells of slightly less and more volume with the shape and atoms relaxed, at 0 K", "program": "dft", "known_error": "In our tests of r²SCAN on three strongly magnetic metals, the net moment's fall with pressure was within 12% of the measured one in two of them, but three times too small in YFe₂, and in 29 crystals whose d ln m/d ln V was 1 or more, another meta-GGA found no magnetic order in half, and typically differed by a factor of two in the rest."}, "notes": ["The remaining notes are on the crystal's structure and ground state.", "r²SCAN can give a metal moments that are too large, or that the real one lacks, and can choose the wrong order."], "caution": "The crystal's structure or ground state is in some doubt; see the notes after the results.", "values": {"log_moment_slope_with_log_volume": 0.95, "hydrostatic_bulk_modulus_GPa": 182}, "structure": {"cell": {"a": 3.678, "c": 10.926}, "sites": [["Zr", "2g", 0, 0, 0.3267], ["Mn", "1a", 0, 0, 0], ["Ni", "1c", 0.5, 0.5, 0], ["Ni", "2e", 0, 0.5, 0.5], ["Ni", "2h", 0.5, 0.5, 0.3301], ["Ni", "4i", 0, 0.5, 0.1564]], "relaxed_in": "r²SCAN", "starting_structure": "a calculated one from the Alexandria database"}, "ground_state": {"method": "r²SCAN", "program": "dft", "energy_above_hull_meV_per_atom": 43, "magnetic_order": "ferromagnetic", "kind_of_order_is_decided_in_this_method": false}, "notes_on_the_results": {"notes": ["With 2% less and more volume (steps of 0.02 in ln V), and the shape and atoms relaxed, in the same magnetic order, the pressure changes by +3.81 and −3.49 GPa, which is a bulk modulus of 182 GPa. Each 1% of volume changes a by 0.34% and c by 0.33%.", "The integral of the spin density's size, which is 0.59 μB per atom, changes by −1.94% when squeezed and by +1.88% when stretched, so d ln m/d ln V is 0.95. The net moment changes by −0.083 and +0.078 μB per formula unit.", "The remaining notes are on the crystal's structure and ground state.", "The magnetic order is undecided, since the lowest states are too close to rank with confidence."]}, "run_times": {"this_property": ["r²SCAN relaxation in a fixed cell, 5 runs (12 atoms, 588 k-points, spin-polarised): from 9 s (1 step) to 24 s (3 steps) on 16 vCPUs, summing to 81 s."]}}